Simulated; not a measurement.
{"formula": "Cu2ZnSiSe2S2", "space_group": "C2", "property": "surface energy and band edges", "of": {"face": "(1 1 0)", "terminations": ["half a plane of Se, with Cu at 0.52 Å beneath it as cut", "half a plane of Se, with Zn at 0.72 Å beneath it as cut"]}, "method": {"name": "r²SCAN on a slab, with HSE06 for the band edges that are marked so", "program": "dft", "known_error": "In our tests on ten faces, ionisation energies were on average 0.4 eV off in HSE06 and 0.8 in r²SCAN, and up to 1.1 and 1.7 too low (MgO), and seven faces' affinities 0.3 and 0.4 eV off on average, and up to 0.9 and 1.2; the surface energy is untested."}, "notes": ["The band edges are the crystal's own, and leave out the face's states in the gap, which either side may hold.", "The cut leaves half of one plane on each side, and a face that ends in a whole plane can have very different values.", "The cut breaks 4.6 Zn–Se (2.47 Å), 3.1 Cu–S (2.27 Å), 3.1 Cu–Se (2.41 to 2.42 Å) and 1.5 Si–Se (2.30 Å) bonds per nm², for the two new faces together.", "The slab's two sides differ, so its energy and stress are their means, and any pair of numbers is in the order of the terminations.", "The slab is bare and stoichiometric. A learned potential (PET-OMat) chose its cut and starting positions, from which r²SCAN relaxed it, with its middle held. A reconstruction may have been missed.", "The remaining notes are on the crystal's structure and ground state.", "r²SCAN puts Cu's and Ag's filled d levels too high, so such a compound's gap is typically 0.6 to 1.1 eV too narrow, and can close."], "caution": "Some of these results are doubtful; see the notes after them.", "values": {"mean_surface_energy_J_per_m2": 0.62, "ionisation_energy_eV": [5.59, 5.18], "electron_affinity_eV": [4.35, 3.94], "ionisation_energy_hse06_eV": [6.21, 5.8], "electron_affinity_hse06_eV": [4.15, 3.74], "filled_surface_states_above_valence_top_eV": 0.18, "empty_surface_states_below_conduction_bottom_eV": 0.63, "mean_tensile_surface_stress_averaged_over_directions_N_per_m": -0.1, "outer_atoms_move_out_from_slab_middle_A": [{"Se": 0.09}, {"Se": 0.28}]}, "structure": {"cell": {"a": 12.006, "b": 5.363, "c": 5.373, "beta": 116.04}, "sites": [["Cu", "4c", 0.2502, 0, 0.2811], ["Zn", "2a", 0, 0.4911, 0], ["Si", "2b", 0, 0.0148, 0.5], ["Se", "4c", 0.1277, 0.7682, 0.8631], ["S", "4c", 0.1204, 0.2381, 0.3859]], "relaxed_in": "r²SCAN", "starting_structure": "a calculated one from the Open Quantum Materials Database", "slab": {"atoms": 80, "thickness_A": 24.0, "surface_cell": {"a": 6.62, "b": 10.02, "gamma": 77.5}}}, "ground_state": {"method": "r²SCAN", "program": "dft", "energy_above_hull_meV_per_atom": 10, "magnetic_order": "none"}, "notes_on_the_results": {"notes": ["Relaxing forms new Zn–Se bonds of 2.45 Å in place of severed ones.", "It moves Zn atoms by up to 2.8 Å, so the values are of a face that has rearranged, and may no longer end as it was cut.", "Another cut of this face gives 0.55 J/m², as the mean of its two sides."]}, "run_times": {"this_property": ["The learned potential PET-OMat, first guess at the structure, which DFT may not use (8 atoms): 8 s on 4 vCPUs (Intel Xeon).", "The learned potential PET-OMat, screening and relaxations of candidate slabs, 3 runs (at most 128 atoms): from 81 s (1 face) to 2.9 min (15 faces) on 16 vCPUs, summing to 6.0 min.", "r²SCAN relaxation in a fixed cell (24 atoms, 9 k-points, cell with vacuum, 4 steps): 24 s on 4 vCPUs (AMD EPYC 9R45).", "r²SCAN single point, 2 runs: 31 s (8 atoms, 80 k-points) and 62 s (24 atoms, 16 k-points, cell with vacuum) on 4 vCPUs (Intel Xeon).", "r²SCAN relaxation in a fixed cell, 9 runs (cell with vacuum): from 20 s (32 atoms, 9 k-points, 4 steps) to 3.1 min (80 atoms, 12 k-points, 7 steps) on 16 vCPUs (AMD EPYC), summing to 11 min.", "r²SCAN single point, 21 runs: from 14 s (32 atoms, 16 k-points, cell with vacuum) to 9.1 min (80 atoms, 54 k-points, cell with vacuum) on 16 vCPUs (AMD EPYC), summing to 41 min.", "r²SCAN single point, 7 runs: from 11 s (16 atoms, 40 k-points) to 60 s (16 atoms, 105 k-points) on 4 vCPUs (AMD EPYC), summing to 3.3 min.", "r²SCAN single point with band energies, 5 runs (cell with vacuum): from 44 s (32 atoms, 16 k-points, bands at 28 k-points) to 3.6 min (80 atoms, 8 k-points, bands at 18 k-points) on 16 vCPUs (AMD EPYC), summing to 14 min.", "r²SCAN single point with band energies, 2 runs (8 atoms, bands at 1 k-point): 10 s (48 k-points) and 16 s (5×5×5 k-mesh) on 4 vCPUs (AMD EPYC).", "HSE06 single point with band energies (8 atoms, 5×5×5 k-mesh, bands at 2 k-points): 45 s on 16 vCPUs (Intel Xeon).", "HSE06 single point, 5 runs (cell with vacuum): from 42 s (24 atoms, 9 k-points) to 2.8 min (48 atoms, 6 k-points) on 16 vCPUs (AMD EPYC), summing to 7.2 min.", "Together these used 22 vCPU-hours.", "These runs were for 5 cuts of its faces together."]}}